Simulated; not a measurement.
{"formula": "Ga2Se3", "space_group": "Cc", "property": "relaxed structure and ground state", "method": {"name": "r²SCAN+rVV10", "program": "dft", "in_general": "The crystal is relaxed with density functional theory in a plane-wave PAW code, using r²SCAN+rVV10, with spin. That is r²SCAN, a meta-GGA functional, with the nonlocal rVV10 term for dispersion forces. DFT starts from a learned potential's guess (PET-MAD or PET-OMat) where that lies near the starting structure, and from the starting structure too where the guess goes far. A few collinear magnetic orders are tried wherever a moment survives, and the relaxation keeps the starting symmetry unless such an order lowers it. All this is at 0 K, for perfectly ordered crystals, without zero-point energy, spin–orbit coupling or a Hubbard U."}, "structure": {"cell": {"a": 6.675, "b": 11.698, "c": 6.657, "beta": 108.75}, "sites": [["Ga", "4a", 0, 0.0852, 0], ["Ga", "4a", 0.0311, 0.252, 0.5035], ["Se", "4a", 0.1316, 0.417, 0.3615], ["Se", "4a", 0.1428, 0.2593, 0.8908], ["Se", "4a", 0.166, 0.0784, 0.3863]], "relaxed_in": "r²SCAN+rVV10", "starting_structure": "a measured one from the Crystallography Open Database", "before_relaxation": {"space_group": "Cc", "cell": {"a": 6.66, "b": 11.65, "c": 6.66, "beta": 108.12}, "sites": [["Ga", "4a", 0, 0.0798, 0], ["Ga", "4a", 0.0301, 0.2568, 0.5033], ["Se", "4a", 0.1312, 0.4207, 0.3632], ["Se", "4a", 0.1411, 0.2572, 0.8927], ["Se", "4a", 0.1678, 0.0818, 0.3884]]}}, "values": {"volume_Å3_per_atom": 24.61, "density_g_per_cm3": 5.08, "formation_energy_eV_per_atom": -0.694, "cohesive_energy_eV_per_atom": 3.53, "band_gap_eV": 1.63, "least_direct_gap_eV": 1.63, "magnetic_order": "none"}, "measured": ["Measured at an unlisted temperature: a = 6.660 Å, b = 11.650 Å, c = 6.660 Å and β = 108.12° (Acta Crystallographica C 39, 968, 1983; COD 2020137). The relaxed volume is 0.2% larger. In the measured cell, the relaxed fractional coordinates put every atom within 0.07 Å of its measured place."], "notes_on_the_results": {"notes": ["Relaxed Ga₂Se₃: space group Cc, 10 atoms in the primitive cell, 24.61 Å³ per atom, 5.08 g/cm³", "Neighbours: Ga1 has 4 Se (1 at 2.33, 2 at 2.45 and 1 at 2.46 Å) [GaSe₄ tetrahedron, angles 102 to 119°]. Ga2 has 4 Se at 2.34 to 2.46 Å [GaSe₄ tetrahedron, angles 105 to 112°]. Se1 has 2 Ga at 2.33 and 2.34 Å (104° apart). Se2 has 3 Ga (1 at 2.44 and 2 at 2.46 Å). Se3 has 3 Ga at 2.45 Å. The shortest Ga–Ga distance is 3.67 Å.", "Formation energy: −0.694 eV per atom, from α-Ga (space group Cmce) and trigonal Se (space group P3_121).", "Magnetism: no moments survive from a start with parallel spins.", "Band gap (r²SCAN+rVV10): 1.63 eV, direct, at Γ."]}, "run_times": {"this_calculation": ["r²SCAN+rVV10 single point (10 atoms, 36 k-points, spin-polarised): 28 s on 4 vCPUs (AMD EPYC).", "r²SCAN+rVV10 single point (10 atoms, 180 k-points): 7 s on 16 vCPUs (AMD EPYC).", "r²SCAN+rVV10 relaxation (10 atoms, 36 k-points, 5 steps): 6 s on 16 vCPUs (AMD EPYC).", "r²SCAN+rVV10 single point with band energies (10 atoms, 36 k-points, bands at 97 k-points): 9 s on 16 vCPUs (AMD EPYC).", "r²SCAN+rVV10 single point with band energies (10 atoms, 36 k-points, bands at 5 k-points): 17 s on 4 vCPUs (Intel Xeon).", "Together these used 8.9 vCPU-minutes."]}}